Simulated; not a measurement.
{"formula": "WMo3Te2Se6", "space_group": "P-6m2", "property": "orbital make-up of the electronic states", "method": {"name": "r²SCAN+rVV10, with Löwdin's projections of the states", "program": "our DFT code", "known_error": "In our tests on 61 crystals, our DFT code and VASP agreed within 0.05 eV on a centre and 1 point on a share nine times in ten, but another choice of orbitals often changes a share by 10 to 60% of itself, and typically moves a centre by 0.1 eV, or by 0.3 for an early metal's d and 0.7 for a metal's p."}, "notes": ["Our DFT code projects the states on free atoms' orbitals, made orthogonal by Löwdin's method, and our own script averages over energy, so counts and shares are approximate.", "A shell's centre is the mean energy of the middle 80% of its filled states, over all its element's atoms, and its marks are the means around their 10% and 90% points. Its count includes its share of the bonds, so a formally empty shell has one too.", "Energies are from the valence-band top, and states are counted down to −17 eV. A shell may have gaps between its marks, so its centre is a mean and needn't be a level. Weight in a distant band can pull a mark far out, and the centre too.", "The shares of the highest filled and the lowest empty state are means over any states that are degenerate with them. Those within 0.3 eV can differ, since a flatter band nearby can outweigh that state.", "The rest of the states lies in shells that aren't named, such as most elements' outer s, or in no orbital, as between the atoms. Most metals' empty p shells aren't projected on, so their neighbours' counts and shares take in part of that weight.", "These states are calculated without spin–orbit coupling, which would split Se 4p, Te 5p and W 5d.", "The remaining notes are on the crystal's structure and ground state.", "Without spin–orbit coupling, a narrow gap in r²SCAN+rVV10 of a compound of Sb, Te, Hg or Tl can be too wide as well as too narrow."], "caution": "The crystal's structure or ground state is in some doubt; see the notes after the results.", "values": {"filled_shells": {"W 5d": {"electrons_per_atom": 5.0, "centre_eV": -3.37, "lower_mark_eV": null, "upper_mark_eV": -1.1}, "Mo 4d": {"electrons_per_atom": 5.3, "centre_eV": -2.97, "lower_mark_eV": -7.2, "upper_mark_eV": -0.9}, "Te 5s": {"electrons_per_atom": 1.8, "centre_eV": -11.37, "lower_mark_eV": -12.9, "upper_mark_eV": -6.2}, "Te 5p": {"electrons_per_atom": 4.0, "centre_eV": -3.26, "lower_mark_eV": -5.9, "upper_mark_eV": -0.8}, "Se 4p": {"electrons_per_atom": 4.2, "centre_eV": -3.86, "lower_mark_eV": -6.0, "upper_mark_eV": -1.8}}, "shares_within_0.3_eV_of_the_valence_band_top_percent": {"Te 5p": 48, "Mo 4d": 44, "W 5d": 2, "Se 4p": 1, "the rest": 4}, "shares_within_0.3_eV_of_the_conduction_band_bottom_percent": {"Mo 4d": 70, "Se 4p": 16, "Te 5p": 5, "W 5d": 2, "Te 5s": 1, "the rest": 6}, "shares_of_the_highest_filled_state_percent": {"Te 5p": 90, "Mo 4d": 7, "the rest": 3}, "shares_of_the_lowest_empty_state_percent": {"Mo 4d": 82, "Se 4p": 11, "the rest": 7}}, "structure": {"cell": {"a": 3.358, "c": 26.789}, "sites": [["W", "1a", 0, 0, 0], ["Mo", "1b", 0, 0, 0.5], ["Mo", "2h", "1/3", "2/3", 0.2431], ["Te", "2h", "1/3", "2/3", 0.4303], ["Se", "2g", 0, 0, 0.1819], ["Se", "2g", 0, 0, 0.3043], ["Se", "2h", "1/3", "2/3", 0.0614]], "relaxed_in": "r²SCAN+rVV10", "starting_structure": "a calculated one from the Alexandria database"}, "ground_state": {"method": "r²SCAN+rVV10", "program": "our DFT code", "energy_above_hull_meV_per_atom": 24, "magnetic_order": "none"}, "notes_on_the_results": {"notes": ["Part of W 5d lies far down, among the s bands, which pull its lower mark down to −8.2 eV, so that isn't given as a value.", "The remaining notes are on the crystal's structure and ground state.", "The crystal's relaxation began in space group P3m1 with 12 atoms in the primitive cell, and ended within 0.03 Å of the higher symmetry of space group P-6m2.", "Learned potentials relaxed some other structures of this formula and put them higher, and DFT didn't calculate them, so one may still be lower."]}, "run_times": {"this_property": ["Our DFT code, r²SCAN+rVV10 single point with density of states (12 atoms, 300 k-points, 1,083-point k-mesh for the density of states): 41 s on 16 vCPUs (AMD EPYC)."]}}